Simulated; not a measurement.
{"formula": "CuHg2AlTe4", "space_group": "Pmn2_1", "property": "self-trapping of a carrier as a small polaron", "of": {"carrier": "hole"}, "method": {"name": "r²SCAN+rVV10 supercell at one k-point, searched from several distortions in PBEsol, with the carrier's self-interaction avoided by taking its energy from an orbital of the distorted, neutral cell and its forces from a run with a twentieth of it", "program": "VASP 6.6.1, with our DFT code for the permittivities", "known_error": "In 34 cases in oxides and halides, of which only three were free holes, it agreed with measurement on whether a carrier traps itself."}, "notes": ["A starting distortion around a single atom was calculated for Te and Cu, and for no other element.", "Only a few of the crystal's bonds and sites were distorted, so a trap elsewhere isn't ruled out.", "The values leave out spin–orbit coupling.", "The remaining notes are on the crystal's structure and ground state.", "The ground state's two gaps alone don't show whether spin–orbit coupling has inverted the bands.", "r²SCAN+rVV10 puts Cu's and Ag's filled d levels too high, so such a compound's gap is typically 0.6 to 1.1 eV too narrow, and can close.", "With spin–orbit coupling a gap in r²SCAN+rVV10 is usually too narrow, unless the bands are inverted, so it needn't be nearer the real one than the gap without."], "structure": {"cell": {"a": 8.758, "b": 7.67, "c": 7.291}, "sites": [["Cu", "2a", 0, 0.1577, 0], ["Hg", "4b", 0.2475, 0.3282, 0.4918], ["Al", "2a", 0, 0.8324, 0.4999], ["Te", "2a", 0, 0.1446, 0.6475], ["Te", "2a", 0, 0.8524, 0.1398], ["Te", "4b", 0.244, 0.3191, 0.1053]], "relaxed_in": "r²SCAN+rVV10", "starting_structure": "a calculated one from the Alexandria database"}, "values": {"trapping_energy_eV": 0.0}, "ground_state": {"method": "r²SCAN+rVV10", "program": "our DFT code", "energy_above_hull_meV_per_atom": 7, "magnetic_order": "none"}, "notes_on_the_results": {"notes": ["The supercell has 48 atoms, and its images lie 10.6 Å apart. In that cell, at one mean-value k-point, away from Γ, VASP relaxed six starting distortions with PBEsol, in which none bound the hole, and then the likeliest of them with r²SCAN+rVV10. In r²SCAN+rVV10, at that k-point, the undistorted cell's highest filled orbital is 55% on Te, 35% on Cu and 10% on Hg, counting only what lies within spheres about the atoms.", "No self-trapped hole was found. From the likeliest starting structure it spread too far to count as localised in both functionals, even when the forces that it exerts on the atoms were artificially increased. So the trapping energy is given as 0. A large polaron, wider than the cell, isn't ruled out."]}, "run_times": {"this_property": ["Our DFT code, r²SCAN single point, 2 runs (16 atoms): 10 s (24 k-points) and 51 s (96 k-points) on 4 vCPUs.", "Our DFT code, r²SCAN single point with band energies (16 atoms, 48 k-points, bands at 74 k-points): 19 s on 16 vCPUs (Intel Xeon 6975P-C).", "Our DFT code, r²SCAN single point with band energies (16 atoms, 48 k-points, bands at 4 k-points): 52 s on 4 vCPUs (Intel Xeon Platinum 8488C).", "Our DFT code, r²SCAN DFPT permittivity and Born charges with their ground state (16 atoms, 3×3×3 k-mesh): 8.8 min on 16 vCPUs (AMD EPYC).", "Our DFT code, r²SCAN DFPT Γ-point phonons with their ground state (16 atoms, 3×3×3 k-mesh): 1.7 h on 16 vCPUs (AMD EPYC)."]}}